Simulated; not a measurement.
{"formula": "Mg4GeSi", "space_group": "P4/mmm", "property": "dielectric response", "method": {"name": "r²SCAN perturbation theory, at 0 K", "program": "dft", "known_error": "In our tests against measurements, in r²SCAN, electronic permittivities of main-group and closed-shell compounds were typically 4% too high (65 crystals), and static ones under 20 were 4% off (85, mostly measured at room temperature)."}, "notes": ["In our tests on crystals that have gaps under 1.5 eV and no Pb or Bi, the electronic permittivity was up to 40% off.", "The indices and the reflectance, at normal incidence, hold well below the gap and above the vibrations, and the polarisability is by Clausius and Mossotti's relation.", "Tensors have x along a and y in the plane of a and b, and a Born tensor is that of the atom at its site's listed position, with a row for each direction of the field.", "The listed frequencies are harmonic, at Γ and transverse, with each degenerate set given once. Stability away from Γ wasn't calculated."], "caution": "Some of these results are doubtful; see the notes after them.", "values": {"static_permittivity": 19.7, "electronic_permittivity": 12.9, "ionic_permittivity": 6.75, "refractive_index": 3.59, "principal_refractive_indices": [3.594, 3.594, 3.594], "birefringence": 0.0, "reflectance_below_the_gap": 0.319, "electronic_polarisability_Å3_per_formula_unit": 24.4, "static_permittivity_tensor": [[19.7, 0, 0], [0, 19.7, 0], [0, 0, 19.7]], "electronic_permittivity_tensor": [[12.9, 0, 0], [0, 12.9, 0], [0, 0, 12.9]], "born_charges_e": [{"site": "Mg", "mean": 1.77, "tensor": [[1.78, 0, 0], [0, 1.76, 0], [0, 0, 1.77]]}, {"site": "Ge", "mean": -3.42, "tensor": [[-3.44, 0, 0], [0, -3.44, 0], [0, 0, -3.38]]}, {"site": "Si", "mean": -3.67, "tensor": [[-3.65, 0, 0], [0, -3.65, 0], [0, 0, -3.7]]}], "infrared_active_frequencies_cm-1": [152, 199, 248, 283, 295], "permittivity_that_each_adds": [0.34, 0.78, 2.92, 1.47, 1.24], "other_optical_frequencies_cm-1": [156, 161, 263, 263, 344], "highest_polar_longitudinal_frequency_cm-1": 333}, "structure": {"cell": {"a": 4.491, "c": 6.352}, "sites": [["Mg", "4i", 0, 0.5, 0.2507], ["Ge", "1a", 0, 0, 0], ["Si", "1d", 0.5, 0.5, 0.5]], "relaxed_in": "r²SCAN", "starting_structure": "a calculated one from the Open Quantum Materials Database"}, "ground_state": {"method": "r²SCAN", "program": "dft", "energy_above_hull_meV_per_atom": 0, "magnetic_order": "none"}, "notes_on_the_results": {"notes": ["The k-mesh may be coarse for the vibrations. It wasn't refined further, since a small error in their forces would change the static permittivity by under 4%.", "The least direct gap is only 0.43 eV in r²SCAN, whose gaps are usually too narrow, so the electronic permittivity and the figures that grow with it may be too large. In our tests r²SCAN's ε∞ was 7% above measurement in GaAs, but 29% in Cu₂O, whose band edge has d states.", "Of the 6.75 that the ions add to the mean permittivity, 2.92 comes from the vibration at 248 cm⁻¹ (kinetic energy 68% Mg, 17% Ge and 15% Si), 1.47 from that at 283 cm⁻¹ (77% Si and 23% Mg) and 1.24 from that at 295 cm⁻¹ (51% Mg and 48% Si). The lowest vibration that adds 0.1 or more is at 152 cm⁻¹ (45% Ge, 32% Mg and 23% Si), and adds 0.34. The polar vibrations' mean frequency, weighted by what each adds and taken over inverse squares, is 243 cm⁻¹.", "The lowest optical vibration's kinetic energy is 45% Ge, 32% Mg and 23% Si, and the highest one's 100% Mg.", "The structure's symmetry forbids piezoelectricity.", "The remaining notes are on the crystal's structure and ground state.", "In r²SCAN, a gap as narrow as this crystal's is often half the real one, or less."]}, "run_times": {"this_property": ["r²SCAN DFPT Γ-point phonons, permittivity and Born charges with their ground state (6 atoms, 294 k-points, further k-points of its own for the field's response): 49 s on 16 vCPUs (Intel Xeon)."]}}